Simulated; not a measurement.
{"formula": "Y4MgRu3", "space_group": "P4/mmm", "property": "orbital make-up of the electronic states", "method": {"name": "r²SCAN, with Löwdin's projections of the states", "program": "our DFT code", "known_error": "In our tests on 61 crystals, our DFT code and VASP agreed within 0.05 eV on a centre and 1 point on a share nine times in ten, but another choice of orbitals often changes a share by 10 to 60% of itself, and typically moves a centre by 0.1 eV, or by 0.3 for an early metal's d and 0.7 for a metal's p."}, "notes": ["Our DFT code projects the states on free atoms' orbitals, made orthogonal by Löwdin's method, and our own script averages over energy, so counts and shares are approximate.", "A shell's centre is the mean energy of the middle 80% of its filled states, over all its element's atoms, and its marks are the means around their 10% and 90% points. Its count includes its share of the bonds, so a formally empty shell has one too.", "Energies are from the Fermi level, and states are counted down to −12 eV, or −17 for Y 4d. A shell may have gaps between its marks, so its centre is a mean and needn't be a level. Weight in a distant band can pull a mark far out, and the centre too.", "Densities of states are of both spins, and are converged to about 5%, except beside narrow peaks and in dips. Those at the Fermi level are averaged over about 0.1 eV, so beside a steep edge they take in its tail.", "The rest of the states lies in shells that aren't named, such as most elements' outer s, or in no orbital, as between the atoms. Most metals' empty p shells aren't projected on, so their neighbours' counts and shares take in part of that weight.", "The d shell of Y is wide enough to take in part of the neighbours' states, so its weight in the filled states and at the Fermi level can be too high."], "values": {"filled_shells": {"Y 4d": {"electrons_per_atom": 2.1, "centre_eV": -1.87, "lower_mark_eV": -3.1, "upper_mark_eV": -0.6}, "Ru 4d": {"electrons_per_atom": 7.5, "centre_eV": -1.63, "lower_mark_eV": -2.7, "upper_mark_eV": -0.8}}, "states_at_the_fermi_level_per_eV_per_atom": 0.52, "mean_states_per_eV_per_atom_in_ranges_from_the_fermi_level": {"−1.5 to 0 eV": 1.22, "−0.3 to 0 eV": 0.42, "0 to 0.3 eV": 0.55, "0 to 1.5 eV": 0.54}, "shares_at_the_fermi_level_percent": {"Y 4d": 45, "Ru 4d": 27, "the rest": 28}, "states_at_the_fermi_level_per_eV_per_atom_of_its_element": {"Y 4d": 0.46, "Ru 4d": 0.38}}, "structure": {"cell": {"a": 4.866, "c": 7.096}, "sites": [["Y", "4i", 0, 0.5, 0.2672], ["Mg", "1a", 0, 0, 0], ["Ru", "1b", 0, 0, 0.5], ["Ru", "1c", 0.5, 0.5, 0], ["Ru", "1d", 0.5, 0.5, 0.5]], "relaxed_in": "r²SCAN", "starting_structure": "a calculated one from the Alexandria database"}, "ground_state": {"method": "r²SCAN", "program": "our DFT code", "energy_above_hull_meV_per_atom": 43, "magnetic_order": "none"}, "notes_on_the_results": {"notes": ["Within 1.5 eV of the Fermi level the density of states, per eV and atom and averaged over about 0.1 eV, is highest (2.45) at the lower end of that range. Within 1.5 eV of the Fermi level it is lowest (0.32) at +0.95 eV."]}, "run_times": {"this_property": ["Our DFT code, r²SCAN single point with density of states (8 atoms, 245 k-points, 1,960-point k-mesh for the density of states): 13 s on 16 vCPUs (AMD EPYC)."]}}